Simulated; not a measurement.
{"formula": "MgNbNi2", "space_group": "Fm-3m", "property": "optical response and colour of a metal", "method": {"name": "r²SCAN", "program": "dft", "known_error": "In our tests on 21 metals, its reflectance near 633 nm missed the measured one by 4 percentage points in the median, but by 19 to 28 in copper, TiN and AuAl₂, and in an earlier test by 38 in VN."}, "notes": ["The spectrum is that of independent particles, without local fields or spin–orbit coupling. The free electrons' damping isn't calculated, but taken as 0.1 eV. The transitions between bands are smeared by 0.1 eV, and their lifetimes, which would smooth peaks and dips, are left out.", "A reflectance is a flat surface's at normal incidence, and the colour is that of its mirror reflection in daylight. They and ε are means over polarisations. The film is free-standing and has that mean ε, and the sunlight is AM1.5G. The sphere is far smaller than the wavelength, and a value for a range is a mean over photon energy. The dip is the lowest clear local minimum from 390 to 750 nm, and its place is only rough.", "These are the figures of the magnetic order that is given, and can change much with that order. The plasma energy and colour can be far off if the moments are false.", "The lowest plasmon is taken as the first energy at which ε₁ rises through zero with an ε₂ under 2, or under 5 if that zero is sharp. The strongest peak of energy loss can lie far higher. Over 8 eV ε₁ often grazes zero, so the plasmon can be many eV wide, and another zero could have counted. Its energy hasn't been tested against measurement."], "caution": "The crystal's structure or ground state is in some doubt; see the notes after the results.", "structure": {"cell": {"a": 6.055}, "sites": [["Mg", "4a", 0, 0, 0], ["Nb", "4b", 0.5, 0.5, 0.5], ["Ni", "8c", 0.25, 0.25, 0.25]], "relaxed_in": "r²SCAN", "starting_structure": "a calculated one from the Alexandria database"}, "values": {"unscreened_plasma_energy_of_free_electrons_eV": 4.24, "lowest_plasmon_eV": 15.1, "interband_onset_eV": null, "reflectance_percent": {"450 nm": 54, "550 nm": 53, "633 nm": 53, "650 nm": 52}, "permittivity_at_633_nm": {"ε1": 8.6, "ε2": 25}, "dip_in_reflectance": {"wavelength_nm": 510, "reflectance_percent": 50}, "interband_ε2": {"0.5 eV": 64, "0.75 eV": 30, "1 eV": 22, "1.25 eV": 16, "1.5 eV": 18, "2 eV": 26, "3 eV": 22, "5 eV": 4.5}, "colour_CIELAB": {"L*": 78, "a*": 2, "b*": 0, "C*": 2}, "sunlight_absorbed_by_an_opaque_piece_percent": 44, "daylight_through_a_10_nm_film_percent": 20, "absorption_of_a_small_sphere_in_water_um2_per_um3": {"400 to 700 nm": 11, "700 to 1350 nm": 6.2}, "mean_interband_ε2_from_800_to_2500_nm": 26}, "ground_state": {"method": "r²SCAN", "program": "dft", "energy_above_hull_meV_per_atom": 84, "magnetic_order": "ferromagnetic", "kind_of_order_is_decided_in_this_method": false}, "notes_on_the_results": {"notes": ["The mean ε₁ first rises through zero at 1.26 eV, but with an ε₂ of 17 that is too damped to count as a plasmon. The lowest zero that is sharp, or has little loss, is the plasmon at 15.10 eV.", "Up to 8 eV, the mean ε₂ of the transitions between bands has local peaks of 26 at 2.0 eV and 5.2 at 6.4 eV. It is already over 1 at 0.3 eV, the lowest energy that is looked at, so no onset is given. A clear window, in which it stays under 1 just above the plasmon, is looked for only where the plasmon lies under 5 eV.", "The absorption of a small sphere of it in water has no strong, clear peak between 0.5 and 5 eV, but rises to 112 μm² per μm³ by 5 eV. The sphere's plasmon needs ε₁ near −3.5 and a small ε₂.", "The remaining notes are on the crystal's structure and ground state.", "The magnetic order is undecided, since the lowest states are too close to rank with confidence. DFT often gives a metal weak moments that the real one lacks, so this one's may not be real."]}, "run_times": {"this_property": ["r²SCAN single point with independent-particle optics (4 atoms, 16×16×16 k-mesh, 64 bands, k·p interpolation between the k-points, spin-polarised): 1.7 min on 4 vCPUs (Intel Xeon)."]}}